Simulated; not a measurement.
{"formula": "Li2HfS3", "space_group": "C2/m", "property": "spin–orbit splittings at the band edges", "method": {"name": "r²SCAN with spin–orbit coupling", "program": "dft", "known_error": "In our tests on 11 semiconductors with no atom heavier than tellurium, r²SCAN's split-off energies were typically 5% under the measured ones (in Carrier and Wei, arXiv:cond-mat/0403409), while its gaps are usually too narrow, and its spin splittings have had only one test against measurement (Sakano et al., arXiv:1205.3005)."}, "notes": ["The bands, and so the gap, were made self-consistent with spin–orbit coupling, with no atom moved.", "The crystal has an inversion, which with time reversal keeps every level twofold, so no band's spins are split.", "Coordinates of k are in the reciprocal axes of the conventional cell.", "The remaining notes are on the crystal's structure and ground state.", "The gap in r²SCAN is typically 20 to 30% too narrow, by our tests."], "structure": {"cell": {"a": 6.381, "b": 11.044, "c": 6.425, "beta": 109.45}, "sites": [["Li", "2a", 0, 0, 0], ["Li", "2d", 0, 0.5, 0.5], ["Li", "4g", 0, 0.334, 0], ["Hf", "4h", 0, 0.167, 0.5], ["S", "4i", 0.2329, 0, 0.7422], ["S", "8j", 0.2464, 0.1734, 0.2605]], "relaxed_in": "r²SCAN", "starting_structure": "a calculated one, made by putting other elements into a structure from the Materials Project or the Crystallography Open Database and relaxing it with the learned potential PET-OMat"}, "values": {"r²SCAN_gap_without_the_coupling_eV": 2.07, "r²SCAN_gap_with_the_coupling_eV": 2.02, "valence_top_at": "Γ", "conduction_bottom_at": "zone-boundary point k = (0, 1, 0)", "valence_split_off_energy_eV": 0.15, "valence_spin_splitting_meV": 0, "valence_spin_splitting_coefficient_α_eV_Å": 0, "conduction_spin_splitting_meV": 0, "conduction_spin_splitting_coefficient_α_eV_Å": 0}, "ground_state": {"method": "r²SCAN", "program": "dft", "energy_above_hull_meV_per_atom": 0, "magnetic_order": "none"}, "notes_on_the_results": {"notes": ["Without the coupling, the valence edge at Γ has three levels within 87 meV. With it, the second pair of levels there lies 53 meV lower than the first, and the third 197 meV lower. That fits one threefold level which the crystal field has split, with a split-off energy of 155 meV, though the levels' orbitals weren't examined.", "Without the coupling, the conduction edge isn't a threefold level that lies clear of the other bands, so it gets no split-off energy."]}, "run_times": {"this_property": ["r²SCAN+SOC single point with band energies (12 atoms, 36 k-points, with a search for the band edges over many further k-points): 16 s on 16 vCPUs (Intel Xeon)."]}}